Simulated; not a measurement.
{"formula": "TlCeZnTe3", "space_group": "Cmcm", "property": "relaxed structure and formation energy", "method": {"name": "r²SCAN+rVV10", "program": "our DFT code", "known_error": "On compounds with a large volume per atom in our tests, it missed measured formation enthalpies by 0.06 eV per atom and volumes by 1.7% on average. Its competing phases and elements may have used any of our builds. Put on one zero, their energies agreed within 0.13 meV per atom in nine of ten, but about one magnetic run in fifty ended in another state."}, "notes": ["A learned potential took the relaxation's first steps, and DFT finished it. No distortion of lower symmetry was looked for, except any that an order of spins or orbitals brings, so the crystal may be unstable against one.", "The values with spin–orbit coupling rest on a further run, with no atom moved and the spins started along c. All the others leave it out. In our tests on six compounds, our DFT code and VASP differed by 0.01 eV per atom on average in the coupling's effect on the formation energy.", "The hull is built from a list of measured and predicted phases of these elements, in the same method. Most of those were relaxed by a learned potential and then loosely by DFT, which in a few left the potential's cell as it was.", "Without spin–orbit coupling, which lowers free atoms of Tl, Pb, Bi and Po, the cohesive energy is too high.", "A label such as Te1 counts that element's sites, in the structure's order.", "Our list of phases has no other structure of this formula, so none was compared.", "r²SCAN leaves the 4f electron of trivalent Ce at the Fermi level, which can make an insulator a metal. A partly filled 4f shell has several states in r²SCAN, and a calculation can end in one that is up to 0.1 eV per atom above the lowest.", "Its gap is called direct or indirect in the zone of the magnetic cell, which is twice as large as the crystal's primitive cell and folds its bands.", "r²SCAN+rVV10 can choose the wrong magnetic order, or give one to a crystal that really has none.", "The moment on Ce is the spin alone, without the orbital moment, which opposes the spin and is usually larger."], "caution": "Some of these results are doubtful; see the notes after them.", "values": {"formation_energy_eV_per_atom": -0.982, "energy_above_hull_meV_per_atom": 25, "cohesive_energy_eV_per_atom": 3.63, "band_gap_eV": 1.01, "gap_is_direct": true, "least_direct_gap_eV": 1.01, "density_g_per_cm3": 6.6, "volume_Å3_per_atom": 33.24, "magnetic_order": "antiferromagnetic", "kind_of_order_is_decided_in_this_method": true, "net_moment_μB_per_formula_unit": 0.0, "formation_energy_with_spin_orbit_eV_per_atom": -0.952, "band_gap_with_spin_orbit_eV": 0.93, "dimensions_of_bonding": 3, "is_polar": false, "nearest_neighbours_Å": {"Zn–Te": 2.65, "Ce–Te": 3.17, "Tl–Te": 3.48}, "neighbours": {"Tl": "6 Te (4 at 3.48 and 2 at 3.52 Å) [TlTe₆ trigonal prism; 2 more Te at 4.18 Å]", "Ce": "6 Te (2 at 3.17 and 4 at 3.18 Å) [CeTe₆ octahedron]", "Zn": "4 Te (2 at 2.65 and 2 at 2.76 Å) [ZnTe₄ tetrahedron]", "Te1": "2 Zn at 2.76 Å (107° apart), 2 Ce at 3.17 Å and 2 Tl at 3.52 Å", "Te2": "1 Zn at 2.65 Å, 2 Ce at 3.18 Å and 2 Tl at 3.48 Å"}, "shortest_distances_of_other_pairs_Å": {"Ce–Zn": 3.75, "Tl–Zn": 3.87}, "lowest_mixture_of_other_formulas": [{"formula": "TlCeTe2", "space_group": "R-3m", "share_of_atoms": 0.667, "formation_energy_eV_per_atom": -1.244, "structure_is_by_analogy": true}, {"formula": "ZnTe", "space_group": "F-43m", "share_of_atoms": 0.333, "formation_energy_eV_per_atom": -0.534, "structure_is_from": "the Materials Project"}], "energy_above_that_mixture_meV_per_atom": 25}, "structure": {"cell": {"a": 4.439, "b": 15.084, "c": 11.913}, "sites": [["Tl", "4c", 0, 0.2462, 0.25], ["Ce", "4a", 0, 0, 0], ["Zn", "4c", 0, 0.5364, 0.25], ["Te", "4c", 0, 0.9276, 0.25], ["Te", "8f", 0, 0.3601, 0.5703]], "relaxed_in": "r²SCAN+rVV10", "before_relaxation": {"source": "a calculated one from the Open Quantum Materials Database", "space_group": "Cmcm", "cell": {"a": 4.466, "b": 15.587, "c": 12.088}, "sites": [["Tl", "4c", 0, 0.244, 0.25], ["Ce", "4a", 0, 0, 0], ["Zn", "4c", 0, 0.5348, 0.25], ["Te", "4c", 0, 0.9271, 0.25], ["Te", "8f", 0, 0.3622, 0.572]]}}, "notes_on_the_results": {"notes": ["Through its 6 Te, Tl shares faces with 2 Tl, edges with 2 Ce and 3 Zn, and corners with 8 Ce and 2 Zn. Through its 6 Te, Ce shares edges with 2 Tl, 2 Ce and 4 Zn, and corners with 8 Tl and 2 Ce (Ce–Te–Ce 140°). Through its 4 Te, Zn shares edges with 3 Tl and 4 Ce, and corners with 2 Tl and 2 Zn (Zn–Te–Zn 107°).", "The formation energy is relative to hcp Tl, fcc Ce, hcp Zn and trigonal Te.", "Beside the open 4f shell of trivalent Ce, the gap in r²SCAN+rVV10 usually opens at the 4f levels, and one of this size was typically a third of HSE06's in our tests."]}, "run_times": {"relaxation_and_ground_state": ["The learned potential PET-MAD, first guess at the structure, which DFT may not use (12 atoms): 8 s on 4 vCPUs (AMD EPYC).", "Our DFT code, r²SCAN+rVV10 single point (12 atoms, 24 k-points, spin-polarised): 5.4 min on 4 vCPUs (Intel Xeon).", "Our DFT code, r²SCAN+rVV10 single point, 13 runs (spin-polarised): from 46 s (12 atoms, 81 k-points, light settings) to 8.8 min (12 atoms, 160 k-points) on 16 vCPUs, summing to 52 min.", "Our DFT code, r²SCAN+rVV10 relaxation, with its SCF unconverged, 2 runs (spin-polarised): 3.1 min (12 atoms, 81 k-points) and 14 min (24 atoms, 72 k-points) on 16 vCPUs (Intel Xeon).", "Our DFT code, r²SCAN+rVV10 relaxation, 3 runs (12 atoms, spin-polarised): from 4.2 min (144 k-points, 2 steps) to 22 min (81 k-points, 11 steps) on 16 vCPUs (Intel Xeon), summing to 34 min.", "Our DFT code, r²SCAN+rVV10 relaxation (24 atoms, 72 k-points, spin-polarised, 2 steps): 22 min on 32 vCPUs (Intel Xeon).", "Our DFT code, r²SCAN+rVV10 single point (12 atoms, 81 k-points, light settings): 28 s on 4 vCPUs (Intel Xeon).", "Our DFT code, r²SCAN+rVV10 single point (48 atoms, 36 k-points, spin-polarised, light settings): 2.5 min on 16 vCPUs (Intel Xeon).", "Our DFT code, r²SCAN+rVV10 single point with band energies, 2 runs (24 atoms, 72 k-points, spin-polarised): 15 min (bands at 15 k-points) and 21 min (bands at 62 k-points) on 32 vCPUs (Intel Xeon).", "Our DFT code, r²SCAN+rVV10 single point with band energies (24 atoms, 8 k-points, bands at 16 k-points, spin-polarised): 15 min on 16 vCPUs (Intel Xeon).", "Our DFT code, r²SCAN+rVV10 single point with band energies, 2 runs (24 atoms, 72 k-points, spin-polarised): 45 s (bands at 30 k-points) and 48 s (bands at 34 k-points) on 16 vCPUs (AMD EPYC).", "Our DFT code, r²SCAN+rVV10+SOC single point with band energies (24 atoms, 8 k-points, bands at 16 k-points): 2.7 min on 16 vCPUs (Intel Xeon).", "Together these used 65 vCPU-hours."]}}